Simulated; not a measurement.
{"formula": "SrPdP", "space_group": "P-6m2", "property": "orbital make-up of the electronic states", "method": {"name": "r²SCAN, with Löwdin's projections of the states", "program": "our DFT code", "known_error": "In our tests on 61 crystals, our DFT code and VASP agreed within 0.05 eV on a centre and 1 point on a share nine times in ten, but another choice of orbitals often changes a share by 10 to 60% of itself, and typically moves a centre by 0.1 eV, or by 0.3 for an early metal's d and 0.7 for a metal's p."}, "notes": ["Our DFT code projects the states on free atoms' orbitals, made orthogonal by Löwdin's method, and our own script averages over energy, so counts and shares are approximate.", "A shell's centre is the mean energy of the middle 80% of its filled states, over all its element's atoms, and its marks are the means around their 10% and 90% points. Its count includes its share of the bonds, so a formally empty shell has one too.", "Energies are from the Fermi level, and states are counted down to −12 eV, or −17 for P 3p. A shell may have gaps between its marks, so its centre is a mean and needn't be a level. Weight in a distant band can pull a mark far out, and the centre too.", "Densities of states are of both spins, and are converged to about 5%, except beside narrow peaks and in dips. Those at the Fermi level are averaged over about 0.1 eV, so beside a steep edge they take in its tail.", "The rest of the states lies in shells that aren't named, such as most elements' outer s, or in no orbital, as between the atoms. Most metals' empty p shells aren't projected on, so their neighbours' counts and shares take in part of that weight.", "The empty d shell of Sr is projected on for the shares, and not for the counts.", "The d shell of Sr is wide enough to take in part of the neighbours' states, so its weight at the Fermi level can be too high."], "values": {"filled_shells": {"Pd 4d": {"electrons_per_atom": 9.4, "centre_eV": -3.17, "lower_mark_eV": -4.7, "upper_mark_eV": -1.3}, "P 3p": {"electrons_per_atom": 4.2, "centre_eV": -2.71, "lower_mark_eV": -4.9, "upper_mark_eV": -0.4}}, "states_at_the_fermi_level_per_eV_per_atom": 0.4, "mean_states_per_eV_per_atom_in_ranges_from_the_fermi_level": {"−1.5 to 0 eV": 0.69, "−0.3 to 0 eV": 0.58, "0 to 0.3 eV": 0.32, "0 to 1.5 eV": 0.26}, "shares_at_the_fermi_level_percent": {"P 3p": 46, "Pd 4d": 30, "Sr 4d": 16, "the rest": 7}, "states_at_the_fermi_level_per_eV_per_atom_of_its_element": {"Sr 4d": 0.2, "Pd 4d": 0.36, "P 3p": 0.55}}, "structure": {"cell": {"a": 4.133, "c": 4.472}, "sites": [["Sr", "1a", 0, 0, 0], ["Pd", "1d", "1/3", "2/3", 0.5], ["P", "1f", "2/3", "1/3", 0.5]], "relaxed_in": "r²SCAN", "starting_structure": "a calculated one from the Alexandria database"}, "ground_state": {"method": "r²SCAN", "program": "our DFT code", "energy_above_hull_meV_per_atom": 0, "magnetic_order": "none"}, "notes_on_the_results": {"notes": ["Within 1.5 eV of the Fermi level the density of states, per eV and atom and averaged over about 0.1 eV, is highest (0.93) at −0.60 eV. It stays above half of that from −1.88 to −0.08 eV, which reaches beyond those 1.5 eV. Within 1.5 eV of the Fermi level it is lowest (0.16) at +0.85 eV."]}, "run_times": {"this_property": ["Our DFT code, r²SCAN single point with density of states, 2 runs (3 atoms, 800 k-points, 4,860-point k-mesh for the density of states): 14 to 15 s each on 4 vCPUs (AMD EPYC).", "Of these, the runs added for the analysis of the shells (methods run: r²SCAN) used 60 vCPU-seconds.", "Of these, the runs added for the analysis of the Fermi level (methods run: r²SCAN) used 56 vCPU-seconds.", "A calculation may also rest on runs that weren't added for it."]}}